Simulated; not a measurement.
{"material": "amorphous SiO₂/largely crystalline HfO₂ with an oxide layer of 75% Zr and 25% Nd", "family": "dipole layers between amorphous silica and largely crystalline hafnia", "design": {"dopant": "Zr", "codopant": "Nd", "share": 25}, "added_cations_1e14_per_cm2": {"Nd": 1.81, "Zr": 5.44}, "method": "Learned potentials made this structure. NEP89 quenched the two films, and PET-MAD relaxed them, and then, with every mass set to 25 u, melted the middle of the stack at 5000 K, held it at 3200 K for 4.5 ps, cooled it to 1400 K in 9 ps and then to 100 K, and relaxed it. r²SCAN in our DFT code at 500 eV (PAW, Γ point, dipole correction) then relaxed it for up to 12 steps, towards 0.12 eV/Å. Atoms tagged 0 stayed where the potentials put them, and those tagged 2 moved as one body. The undoped stacks' and crystalline oxides' values were calculated beforehand in our DFT code, with the same PAW files. A threshold shift is the vacuum step of a blank, which is the same stack with a layer of HfO₂, less this stack's. The learned potential is poor for open 4f shells, so it melted La in place of Nd, and only the DFT relaxation tells the two apart. There Nd is trivalent, with its 4f electrons held in the core, so their levels are left out of the gap.", "check_against_measurements": "This method missed its check: for six elements, differences between mean shifts were 0.32 V off, where 0.25 was allowed and predicting no change gives 0.44. That supports a large change's direction, and not its size. The other quantities are unchecked. No measured shift was compared for Nd. No measured shift was compared for Zr.", "limits": "There is no silicon channel, gate metal or fixed charge, and the layer was put at the interface by hand. The potentials have no explicit long-range electrostatics. PET-MAD's energies favour large dipoles more than r²SCAN's do, so it probably exaggerates differences between layers. The slab's free faces can set its gap. The melt's height is fixed by an assumed volume for each oxide, which the added thickness mostly repeats.", "note": "This is one small glass. Its step scatters from glass to glass by 0.6 to 1.2 V, depending on the layer, so only the mean of many is a prediction. A state's shares are as our DFT code divides it among the atoms, and another division would give other shares.", "caution": "Some of these results are doubtful; see the notes after them.", "zero_of_the_shifts": "The blank only adds HfO₂ to HfO₂, which should shift nothing, yet its vacuum step lies 0.26 ± 0.05 V from that of the stack with no layer, for an unknown cause. So the zero of these shifts is unsure by about that much, and those from the blank were mostly more negative than the measured ones. This layer's mean shift is negative from the blank and positive from the stack with no layer, so the calculation doesn't show which way it moves a threshold.", "threshold_shift_of_all_cells_V": {"mean": -0.208, "standard_error": 0.073, "cells": 128, "mean_from_the_stack_with_no_layer": 0.056}, "r2SCAN": {"vacuum_step_hafnia_less_silica_eV": -1.532, "slab_gap_eV": 4.296, "highest_filled_state_shares": {"O": 0.95, "Si": 0.0, "Hf": 0.03, "Zr": 0.02, "Nd": 0.0}, "lowest_empty_state_shares": {"O": 0.4, "Si": 0.01, "Hf": 0.45, "Zr": 0.13, "Nd": 0.0}, "threshold_shift_V": 0.566, "largest_force_left_eV_per_angstrom": 0.164, "dopants": {"Nd": {"effective_coordination_number": 5.53, "oxygen_bond_angstrom": 2.417, "share_of_its_oxygens_on_Si": 0.42, "share_of_its_oxygens_on_Hf": 0.58}, "Zr": {"effective_coordination_number": 5.57, "oxygen_bond_angstrom": 2.098, "share_of_its_oxygens_on_Si": 0.59, "share_of_its_oxygens_on_Hf": 0.52}}, "Si_O_Si_bridges": 37, "oxygens_on_one_Si": 23, "O_O_bonds": 0}, "HSE06_on_that_structure": {"vacuum_step_hafnia_less_silica_eV": -1.665, "slab_gap_eV": 5.345}, "structure_from_the_learned_potentials": {"cell_angstrom": [10.5, 10.5, 29.0], "elements": "O Si Si Si O O O Si O O O O O O O Si O O Si Si O O Si O O Si O O Si O Si O Si O Si O O O Si O O O O O Si Si O O O Si O O O O Si O O Si O O O O O Si O Si O Si Si Si O O O O Hf O O O Hf Hf O Hf O Hf Hf O O Hf O O O O Hf O O O O Hf Hf O O O Hf O O Hf O O O O Hf O Hf Hf O O Hf Hf Hf O O O O O O O O O Hf O O Hf Hf Hf Hf O O O O Hf O O O O O O O O Zr O O Nd Zr O Zr Zr Zr O O O O O Nd O Zr O O", "tags": "00010101100101010011101101110001011110000001000010010101011110101100010112121211111222221212111212222222112122211212121121221211112122121122211111111111111111111111111", "positions_angstrom": [[7.743, 0.365, 5.43], [9.655, 6.299, 8.048], [7.18, 1.645, 6.305], [8.844, 7.022, 11.035], [1.966, 5.513, 5.632], [2.902, 4.047, 9.614], [10.245, 7.582, 7.263], [2.35, 9.521, 10.22], [1.491, 0.305, 10.77], [6.762, 8.245, 5.235], [7.498, 1.3, 7.883], [9.655, 10.438, 9.698], [8.402, 5.485, 7.398], [3.049, 0.188, 13.385], [0.429, 5.288, 7.97], [8.553, 10.082, 10.817], [3.124, 0.401, 6.656], [3.268, 7.054, 7.394], [10.248, 8.667, 15.3], [3.71, 5.137, 10.535], [7.441, 6.277, 11.183], [9.973, 4.476, 5.678], [4.632, 8.05, 13.634], [5.066, 1.418, 12.42], [5.882, 6.712, 7.223], [9.356, 2.283, 12.025], [8.693, 8.619, 11.441], [7.137, 10.155, 10.017], [1.796, 0.036, 7.526], [5.55, 1.588, 6.105], [4.544, 6.226, 7.981], [3.824, 9.929, 10.847], [3.195, 3.532, 8.073], [9.303, 6.849, 9.497], [1.94, 7.422, 18.486], [8.649, 0.705, 12.032], [10.244, 2.297, 10.639], [1.057, 1.199, 8.42], [6.973, 10.341, 8.432], [4.412, 6.795, 5.096], [4.245, 4.676, 7.598], [9.366, 8.758, 5.244], [4.045, 2.17, 8.181], [3.23, 10.04, 19.167], [7.913, 9.271, 5.824], [8.308, 4.665, 6.001], [7.144, 5.593, 5.197], [2.264, 9.379, 8.572], [4.818, 4.551, 11.564], [2.872, 6.86, 5.816], [5.365, 10.351, 8.074], [4.438, 6.28, 9.601], [7.734, 9.245, 7.473], [5.238, 1.577, 15.017], [6.051, 6.814, 5.611], [10.299, 2.444, 13.323], [7.751, 3.126, 5.975], [4.246, 10.49, 12.3], [2.558, 7.591, 16.876], [10.296, 7.163, 15.896], [5.352, 9.35, 12.891], [1.903, 3.441, 7.061], [10.034, 6.496, 11.987], [0.908, 4.65, 6.538], [1.716, 8.196, 10.828], [4.766, 2.414, 13.741], [0.64, 10.018, 6.555], [0.274, 8.526, 6.064], [4.538, 0.976, 7.223], [0.366, 1.018, 9.868], [1.712, 7.989, 5.426], [3.276, 3.063, 13.862], [7.811, 5.59, 13.932], [2.177, 5.661, 22.083], [8.112, 5.767, 15.847], [10.15, 2.166, 21.876], [8.497, 9.444, 18.582], [2.178, 9.162, 22.086], [10.445, 5.609, 19.813], [4.472, 5.402, 19.823], [3.705, 5.398, 15.754], [7.445, 5.968, 19.235], [1.018, 7.384, 20.259], [3.643, 9.16, 23.483], [6.308, 0.417, 22.381], [7.423, 2.168, 22.084], [4.895, 5.666, 21.899], [6.308, 7.415, 22.382], [2.677, 5.706, 11.685], [4.938, 0.414, 23.856], [4.408, 8.588, 15.187], [7.753, 3.917, 23.9], [4.874, 9.128, 19.717], [8.324, 2.11, 15.101], [0.754, 3.828, 20.242], [7.42, 9.167, 22.086], [5.554, 8.656, 17.894], [3.643, 2.16, 23.483], [8.9, 2.166, 23.464], [10.192, 7.416, 23.831], [7.752, 0.418, 23.899], [10.148, 5.665, 21.876], [3.642, 5.66, 23.481], [4.895, 9.166, 21.9], [8.928, 7.106, 20.072], [10.149, 2.308, 19.309], [2.495, 7.41, 23.9], [7.862, 2.111, 19.145], [2.495, 3.911, 23.899], [4.938, 7.412, 23.856], [1.063, 0.411, 22.364], [2.914, 0.448, 16.384], [9.908, 8.915, 19.783], [1.063, 3.91, 22.361], [0.19, 0.381, 19.861], [2.495, 0.41, 23.904], [7.567, 2.214, 17.059], [8.9, 5.664, 23.464], [1.323, 7.156, 12.452], [7.343, 4.205, 16.706], [10.193, 3.912, 23.832], [1.2, 5.949, 18.185], [10.19, 0.415, 23.832], [4.938, 3.914, 23.857], [3.968, 3.623, 19.285], [4.896, 2.167, 21.9], [0.886, 8.716, 18.365], [8.922, 4.572, 19.175], [1.748, 0.096, 17.985], [5.53, 5.797, 18.18], [2.178, 2.159, 22.086], [7.423, 8.845, 17.05], [1.062, 7.412, 22.361], [8.899, 9.165, 23.464], [5.858, 2.299, 19.674], [7.422, 5.666, 22.084], [7.097, 0.241, 16.526], [6.29, 4.267, 20.254], [7.753, 7.415, 23.898], [6.308, 3.916, 22.382], [10.148, 9.165, 21.876], [3.411, 7.184, 19.254], [6.041, 7.297, 20.277], [5.605, 3.816, 13.78], [9.66, 2.274, 17.311], [1.545, 3.636, 16.049], [0.66, 9.853, 16.038], [1.771, 5.808, 14.022], [2.495, 9.568, 14.9], [5.605, 2.151, 17.784], [8.107, 3.29, 11.981], [3.588, 2.79, 16.79], [1.335, 5.661, 15.969], [6.498, 7.232, 15.844], [3.694, 5.036, 13.523], [4.702, 6.998, 16.692], [10.235, 2.85, 15.322], [0.686, 8.62, 13.931], [5.898, 0.319, 20.226], [8.141, 6.88, 17.63], [8.678, 9.066, 15.257], [5.174, 6.57, 13.398], [7.178, 0.353, 14.233], [3.062, 8.09, 13.253], [6.886, 4.834, 12.436], [1.496, 1.988, 18.335], [9.904, 4.751, 15.576]]}, "structure_after_r2SCAN": {"cell_angstrom": [10.5, 10.5, 29.0], "elements": "O Si Si Si O O O Si O O O O O O O Si O O Si Si O O Si O O Si O O Si O Si O Si O Si O O O Si O O O O O Si Si O O O Si O O O O Si O O Si O O O O O Si O Si O Si Si Si O O O O Hf O O O Hf Hf O Hf O Hf Hf O O Hf O O O O Hf O O O O Hf Hf O O O Hf O O Hf O O O O Hf O Hf Hf O O Hf Hf Hf O O O O O O O O O Hf O O Hf Hf Hf Hf O O O O Hf O O O O O O O O Zr O O Nd Zr O Zr Zr Zr O O O O O Nd O Zr O O", "tags": "00010101100101010011101101110001011110000001000010010101011110101100010112121211111222221212111212222222112122211212121121221211112122121122211111111111111111111111111", "positions_angstrom": [[7.743, 0.365, 5.43], [9.655, 6.299, 8.048], [7.18, 1.645, 6.305], [8.799, 6.856, 11.023], [1.966, 5.513, 5.632], [2.859, 3.992, 9.586], [10.245, 7.582, 7.263], [2.362, 9.352, 10.225], [1.58, 0.186, 10.765], [6.762, 8.245, 5.235], [7.498, 1.3, 7.883], [9.754, 10.22, 9.734], [8.402, 5.485, 7.398], [3.155, -0.199, 13.436], [0.429, 5.288, 7.97], [8.587, 9.894, 10.797], [3.124, 0.401, 6.656], [3.268, 7.054, 7.394], [10.266, 8.054, 15.247], [3.786, 4.988, 10.482], [7.42, 6.067, 11.153], [9.973, 4.476, 5.678], [4.624, 7.549, 13.587], [5.305, 0.896, 12.52], [5.882, 6.712, 7.223], [9.372, 2.026, 12.041], [8.6, 8.441, 11.478], [7.184, 10.09, 9.999], [1.796, 0.036, 7.526], [5.55, 1.588, 6.105], [4.544, 6.226, 7.981], [3.871, 9.62, 10.874], [3.195, 3.532, 8.073], [9.255, 6.85, 9.476], [1.85, 6.485, 18.581], [8.668, 0.461, 12.058], [10.252, 2.104, 10.658], [1.057, 1.199, 8.42], [6.973, 10.341, 8.432], [4.412, 6.795, 5.096], [4.245, 4.676, 7.598], [9.366, 8.758, 5.244], [4.045, 2.17, 8.181], [3.227, 9.176, 19.149], [7.913, 9.271, 5.824], [8.308, 4.665, 6.001], [7.144, 5.593, 5.197], [2.264, 9.379, 8.572], [4.88, 4.253, 11.41], [2.872, 6.86, 5.816], [5.365, 10.351, 8.074], [4.449, 6.216, 9.609], [7.734, 9.245, 7.473], [5.419, 1.242, 15.097], [6.051, 6.814, 5.611], [10.351, 2.096, 13.314], [7.751, 3.126, 5.975], [4.344, 10.066, 12.348], [2.602, 6.622, 17.024], [10.323, 6.536, 15.783], [5.403, 8.873, 12.948], [1.903, 3.441, 7.061], [10.021, 6.277, 11.896], [0.908, 4.65, 6.538], [1.681, 8.024, 10.8], [4.953, 1.992, 13.758], [0.64, 10.018, 6.555], [0.274, 8.526, 6.064], [4.538, 0.976, 7.223], [0.42, 0.869, 9.876], [1.712, 7.989, 5.426], [3.417, 2.535, 13.659], [7.914, 5.244, 13.844], [2.001, 4.654, 22.046], [8.237, 5.197, 15.743], [9.974, 1.159, 21.84], [8.497, 8.682, 18.531], [2.002, 8.155, 22.049], [10.27, 4.66, 19.75], [4.372, 4.552, 19.732], [3.75, 4.757, 15.546], [7.341, 5.186, 19.017], [0.882, 6.412, 20.22], [3.468, 8.153, 23.446], [6.132, -0.59, 22.345], [7.247, 1.161, 22.047], [4.72, 4.659, 21.862], [6.132, 6.408, 22.345], [2.742, 5.445, 11.65], [4.763, -0.593, 23.819], [4.293, 7.923, 15.171], [7.578, 2.91, 23.863], [4.77, 8.136, 19.702], [8.37, 1.47, 15.009], [0.566, 2.867, 20.193], [7.245, 8.16, 22.05], [5.544, 7.865, 17.876], [3.468, 1.153, 23.447], [8.724, 1.158, 23.427], [10.017, 6.409, 23.794], [7.576, -0.589, 23.862], [9.973, 4.658, 21.84], [3.467, 4.653, 23.444], [4.719, 8.159, 21.863], [8.813, 6.223, 20.005], [10.172, 1.326, 19.231], [2.32, 6.403, 23.863], [8.042, 1.112, 19.08], [2.32, 2.904, 23.862], [4.763, 6.405, 23.82], [0.888, -0.596, 22.328], [3.004, -0.312, 16.417], [9.841, 8.0, 19.731], [0.888, 2.903, 22.325], [0.226, -0.561, 19.88], [2.319, -0.597, 23.868], [7.549, 1.614, 16.894], [8.724, 4.657, 23.427], [1.354, 6.798, 12.346], [7.404, 3.62, 16.583], [10.018, 2.905, 23.795], [1.006, 5.107, 18.136], [10.015, -0.592, 23.795], [4.763, 2.907, 23.821], [3.378, 3.235, 18.85], [4.72, 1.16, 21.864], [0.871, 7.83, 18.366], [8.7, 3.738, 19.083], [1.773, -0.82, 17.944], [5.438, 5.019, 18.058], [2.002, 1.152, 22.049], [7.366, 8.214, 16.993], [0.887, 6.404, 22.325], [8.724, 8.158, 23.427], [6.211, 1.22, 19.691], [7.247, 4.659, 22.048], [7.056, -0.404, 16.444], [6.028, 3.204, 20.204], [7.578, 6.408, 23.862], [6.132, 2.909, 22.346], [9.973, 8.158, 21.84], [3.298, 6.364, 19.436], [5.941, 6.32, 20.233], [5.697, 3.426, 13.666], [9.627, 1.614, 17.23], [1.663, 2.966, 15.916], [0.714, 9.15, 16.07], [1.807, 5.412, 13.96], [2.509, 9.048, 14.801], [5.663, 1.527, 17.894], [8.153, 3.049, 11.947], [3.536, 1.994, 16.892], [1.434, 5.022, 15.908], [6.529, 6.647, 15.753], [3.69, 4.507, 13.414], [4.748, 6.236, 16.55], [10.321, 2.238, 15.327], [0.698, 8.154, 13.876], [5.9, -0.716, 20.209], [8.126, 6.218, 17.544], [8.71, 8.495, 15.191], [5.163, 6.084, 13.329], [7.269, -0.25, 14.158], [3.099, 7.747, 13.099], [6.902, 4.56, 12.36], [1.452, 1.074, 18.218], [9.986, 4.124, 15.581]]}, "notes_on_the_results": {"known_limit": "Where our DFT code holds a lanthanide's 4f shell in the core, it uses pslibrary's PAW files with an added f projector. That projector was set by agreement with VASP, so a repeat in VASP isn't wholly independent. "}, "run_times": ["melt and quench of 2 cells with the learned potential PET-MAD, 64 runs (167 atoms): 2,151 to 5,577 s each on 4 vCPUs (AMD EPYC, Intel Xeon).", "r²SCAN relaxation in our DFT code, 128 runs (167 atoms): 138 to 775 s each on 16 vCPUs (AMD EPYC, Intel Xeon).", "HSE06 single point in our DFT code, 4 runs (167 atoms): 468 to 963 s each on 16 vCPUs (AMD EPYC, Intel Xeon)."]}